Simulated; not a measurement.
{"formula": "Sc6IrAs2", "space_group": "P-62m", "property": "optical response and colour of a metal", "method": {"name": "r²SCAN", "program": "dft", "known_error": "In our tests on 21 metals, its reflectance near 633 nm missed the measured one by 4 percentage points in the median, but by 19 to 28 in copper, TiN and AuAl₂, and in an earlier test by 38 in VN."}, "notes": ["The spectrum is that of independent particles, without local fields or spin–orbit coupling. The free electrons' damping isn't calculated, but taken as 0.1 eV. The transitions between bands are smeared by 0.1 eV, and their lifetimes, which would smooth peaks and dips, are left out.", "A reflectance is a flat surface's at normal incidence, and the colour is that of its mirror reflection in daylight. They and ε are means over polarisations. The film is free-standing and has that mean ε, and the sunlight is AM1.5G. The sphere is far smaller than the wavelength, and a value for a range is a mean over photon energy. The dip is the lowest clear local minimum from 390 to 750 nm, and its place is only rough.", "These are the figures of the magnetic order that is given, and can change much with that order. The plasma energy and colour can be far off if the moments are false.", "The lowest plasmon is taken as the first energy at which ε₁ rises through zero with an ε₂ under 2, or under 5 if that zero is sharp. The strongest peak of energy loss can lie far higher. Over 8 eV ε₁ often grazes zero, so the plasmon can be many eV wide, and another zero could have counted. Its energy hasn't been tested against measurement.", "The remaining notes are on the crystal's structure and ground state.", "r²SCAN can give a metal moments that are too large, or that the real one lacks, and can choose the wrong order."], "values": {"unscreened_plasma_energy_of_free_electrons_eV": 2.02, "least_unscreened_plasma_energy_over_polarisations_eV": 1.39, "polarisation_of_plasmon_and_onset": "along c", "lowest_plasmon_eV": 15.09, "interband_onset_eV": null, "reflectance_percent": {"450 nm": 32, "550 nm": 38, "633 nm": 49, "650 nm": 50}, "permittivity_at_633_nm": {"ε1": -1.3, "ε2": 13}, "dip_in_reflectance": {"wavelength_nm": 500, "reflectance_percent": 32}, "interband_ε2": {"0.5 eV": 48, "0.75 eV": 33, "1 eV": 23, "1.25 eV": 26, "1.5 eV": 26, "2 eV": 12, "3 eV": 9.1, "5 eV": 8.3}, "plasmonic_quality_−ε1/ε2_at_633_nm": 0.1, "colour_CIELAB": {"L*": 69, "a*": 8, "b*": 9, "C*": 12}, "sunlight_absorbed_by_an_opaque_piece_percent": 51, "daylight_through_a_10_nm_film_percent": 42, "width_of_hyperbolic_range_eV": 0.0, "absorption_of_a_small_sphere_in_water_um2_per_um3": {"400 to 700 nm": 17, "700 to 1350 nm": 5.6}, "mean_interband_ε2_from_800_to_2500_nm": 30}, "structure": {"cell": {"a": 7.368, "c": 3.877}, "sites": [["Sc", "3f", 0.4056, 0, 0], ["Sc", "3g", 0.7507, 0, 0.5], ["Ir", "1a", 0, 0, 0], ["As", "2d", "1/3", "2/3", 0.5]], "relaxed_in": "r²SCAN", "starting_structure": "a calculated one from the Alexandria database"}, "ground_state": {"method": "r²SCAN", "program": "dft", "energy_above_hull_meV_per_atom": 33, "magnetic_order": "ferromagnetic"}, "notes_on_the_results": {"notes": ["The free electrons' plasma energy is 2.02 eV (1.4 across c and 2.9 along c). The plasmon is given for light polarised along c, where the crystal conducts best. That polarisation's ε₁ first rises through zero at 1.00 eV, but with an ε₂ of 22 that is too damped to count as a plasmon. The lowest zero that is sharp, or has little loss, is the plasmon at 15.09 eV.", "Up to 8 eV, the mean ε₂ of the transitions between bands has a local peak of 15 at 3.4 eV. For light polarised along c, the ε₂ of the transitions between bands is already over 1 at 0.3 eV, the lowest energy that is looked at, so no onset is given. A clear window, in which it stays under 1 just above the plasmon, is looked for only where the plasmon lies under 5 eV.", "At 633 nm, depending on the polarisation, it reflects 50% across c and 45% along c, a contrast of 5 points.", "Between 0.5 and 5 eV, a small sphere of it in water absorbs with its most prominent peak at 2.24 eV, where its cross-section for each volume is 21 μm² per μm³ and ε is 1.7 + 6.8i for the polarisation that absorbs most. By 5 eV that cross-section has risen further, to 63. The sphere's plasmon needs ε₁ near −3.5 and a small ε₂.", "From 0.3 eV, the lowest energy that is looked at, to 0.99 eV, ε₁ is negative for one polarisation and positive for another, and that is the widest of several such stretches. But to count as hyperbolic it has to be larger in size than ε₂ in both, and no such range is 0.05 eV wide. Within that stretch it comes nearest at 0.30 eV, where ε is 30 + 45i across c and −33 + 88i along c."]}, "run_times": {"this_property": ["r²SCAN single point with independent-particle optics (9 atoms, 624 k-points, 148 bands, k·p interpolation between the k-points, spin-polarised): 3.2 min on 4 vCPUs (AMD EPYC)."]}}